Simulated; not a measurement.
{"formula": "CrN", "space_group": "P6_3/mmc", "property": "surface energy and work function", "of": {"face": "(0 0 0 1)", "terminations": ["half a plane of N, with Cr at 1.30 Å and N at 2.59 Å beneath it as cut", "half a plane of N, with Cr at 1.26 Å and N at 2.51 Å beneath it as cut"]}, "method": {"name": "r²SCAN on a slab", "program": "dft", "known_error": "In our r²SCAN tests on four faces of Fe and Ni, work functions were 0.25 to 1.0 eV too low, and Fe's mean surface energy matched measurement; other magnets' are untested."}, "notes": ["The slab was started in the crystal's magnetic order, and no other was tried at the face.", "The surface stress is rough: in our test on one face of a metal, it went from 0.8 to 1.9 N/m with the mesh and the thickness.", "The moments are sizes, for each element's outermost atoms, however deep those lie. Each is within a sphere whose radius is about 0.4 of its atom's shortest bond, so a change in that bond at the face changes the value by that alone.", "The cut leaves half of one plane on each side, and a face that ends in a whole plane can have very different values.", "The cut breaks 43.6 Cr–N (2.06 to 2.09 Å) and 14.5 Cr–Cr (2.55 Å) bonds per nm², for the two new faces together.", "The slab's two sides differ, so its energy and stress are their means, and any pair of numbers is in the order of the terminations.", "The slab is bare and stoichiometric. A learned potential (PET-OMat) chose its cut and starting positions, from which r²SCAN relaxed it, with its middle held. A reconstruction may have been missed, and no other thickness was tried.", "The remaining notes are on the crystal's structure and ground state.", "r²SCAN can give a metal moments that are too large, or that the real one lacks, and can choose the wrong order."], "caution": "The crystal's structure or ground state is in some doubt; see the notes after the results.", "structure": {"cell": {"a": 2.819, "c": 10.211}, "sites": [["Cr", "2a", 0, 0, 0], ["Cr", "2b", 0, 0, 0.25], ["N", "4f", "1/3", "2/3", 0.1231]], "relaxed_in": "r²SCAN", "starting_structure": "a guess, made by putting other elements into another crystal's structure, and relaxing or resizing it with learned potentials", "slab": {"atoms": 32, "thickness_A": 10.2, "surface_cell": {"a": 4.76, "b": 5.78, "gamma": 90.0}}}, "values": {"mean_surface_energy_J_per_m2": 2.85, "work_function_eV": [5.81, 5.9], "mean_tensile_surface_stress_averaged_over_directions_N_per_m": 1.7, "outer_atoms_move_out_from_slab_middle_A": [{"N": -0.24}, {"N": -0.3}], "moment_within_spheres_of_topmost_atoms_μB": [{"Cr": 1.65}, {"Cr": 1.94}], "their_moment_within_spheres_in_the_crystal_μB": [{"Cr": 1.98}, {"Cr": 2.19}]}, "ground_state": {"method": "r²SCAN", "program": "dft", "energy_above_hull_meV_per_atom": 223, "magnetic_order": "antiferromagnetic"}, "notes_on_the_results": {"notes": ["The remaining notes are on the crystal's structure and ground state.", "The crystal lies 223 meV per atom above another structure of this formula, a measured one (COD 9016422) in space group Fm-3m.", "In its magnetic order, a distortion strains the crystal by up to 2.6% and shifts atoms by up to 0.04 Å, which is averaged out in the structure that is given.", "The ground state's bands, in r²SCAN, touch or overlap only slightly, and that functional can close a real gap."]}, "run_times": {"this_property": ["The learned potential PET-OMat, first guess at the structure, which DFT may not use (16 atoms): 11 s on 4 vCPUs (AMD EPYC).", "The learned potential PET-OMat, screening and relaxations of candidate slabs, 5 runs: from 52 s (at most 96 atoms, 1 face) to 3.6 min (at most 96 atoms, 10 faces) on 16 vCPUs (AMD EPYC), summing to 9.2 min.", "r²SCAN relaxation in a fixed cell, 3 runs (spin-polarised, cell with vacuum): from 4.5 min (32 atoms, 56 k-points, 8 steps) to 37 min (80 atoms, 28 k-points, 21 steps) on 16 vCPUs (Intel Xeon), summing to 46 min.", "r²SCAN single point, 6 runs (spin-polarised): from 34 s (16 atoms, 1,596 k-points) to 8.8 min (80 atoms, 60 k-points, cell with vacuum) on 16 vCPUs (Intel Xeon), summing to 19 min.", "Together these used 20 vCPU-hours.", "These runs were for 3 cuts of its faces together."]}}